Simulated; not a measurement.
{"formula": "Sr6YRh(BO3)6", "space_group": "R-3", "property": "point defect", "of": {"defect": "Y vacancy"}, "method": {"name": "r²SCAN supercell at one k-point, searched from several starting structures in PBEsol, corrected for its size, and set against HSE06's band edges", "program": "VASP 6.6.1, with our DFT code for the band edges and the permittivity, and pydefect 0.10.1 for the correction"}, "notes": ["Charges from +1 to −3 were calculated, in a supercell of 128 atoms whose images lie 12.2 Å apart. There, at one mean-value k-point, away from Γ, VASP relaxed 22 defect structures with PBEsol, and then, with r²SCAN, the best at each charge that the defect held. A relaxation stops, often at its first step in the second functional, once it is predicted to gain under 4 meV more in the first or 8 meV in the second, and that gain is counted. One that runs out of steps may have up to 50 meV left. The size correction (after Kumagai and Oba) uses a static permittivity of 10.1 to 10.3 by axis.", "Only the nearest neighbours are listed, so longer bonds may be left out.", "The remaining notes are on the crystal's structure and ground state.", "In our tests on compounds of Rh, Ir, Pd, Pt or Au with oxygen or a halogen, the gap in r²SCAN was typically 30 to 50% narrower than HSE06's, which may itself be too wide."], "caution": "Some of these results are doubtful; see the notes after them.", "values": {"stable_charges": null, "transition_levels": null, "formation_energy_with_fermi_level_at_valence_band_top_eV": null, "formation_energy_with_fermi_level_in_mid_gap_eV": null}, "structure": {"cell": {"a": 12.231, "c": 9.116}, "sites": [["Sr", "18f", 0.0427, 0.4708, 0.3034], ["Y", "3a", 0, 0, 0], ["Rh", "3b", 0, 0, 0.5], ["B", "18f", 0.0562, 0.1928, 0.2408], ["O", "18f", 0.0071, 0.2631, 0.1873], ["O", "18f", 0.0322, 0.8726, 0.1534], ["O", "18f", 0.0419, 0.1631, 0.3895]], "relaxed_in": "r²SCAN", "starting_structure": "a calculated one from the Materials Cloud three-dimensional crystals database, as copied in the data set Massive Atomic Diversity"}, "ground_state": {"method": "r²SCAN", "program": "our DFT code", "energy_above_hull_meV_per_atom": 0, "magnetic_order": "none"}, "notes_on_the_results": {"notes": ["The band edges are HSE06's, by our DFT code, 4.4 eV apart. Aligned by the mean electrostatic potential, HSE06's valence-band top lies 1.10 eV below r²SCAN's, and its conduction-band bottom 0.54 eV above r²SCAN's, whose gap is 2.75 eV with the supercell's settings. Unless it is said below, a deep level stays put while those edges move, so its depth changes by that edge's shift.", "The defect's levels aren't settled, since at a charge of −1 a run didn't finish or didn't settle.", "The study goes on without counting those runs of the defect, so none of the numbers below is settled. As the Fermi level rises through the gap, the defect's charge goes from +1 to −2, then −3. (+1/−2) isn't settled: at a charge of 0, its hole might trap itself in so polar a crystal, and no distortion that would trap it was calculated. The charge of +1 may not be stable at all, since the state at a charge of 0 may lie lower. (−2/−3) lies 1.93 eV above the valence-band top and 2.46 eV below the conduction-band bottom: its hole traps itself on a single Rh (one with 6 O neighbours). That comes from the closed shell's own orbital, counted from the band edge, which avoids the self-interaction that spreads such a carrier. This level moves with that edge, so HSE06's shift is no part of its depth.", "At a charge of −3, its 6 nearest O (at first 2.27 Å away) move about 0.3 Å outwards. At a charge of +1, one O atom nearby moves 2.1 Å, into the empty site, and then has 2 O at 1.42 to 1.51 Å. At a charge of −2 the defect has the trapped hole. 70% of its orbital is on one Rh, with 15% in all on two O nearby. The Rh's 6 bonds to O, of 2.04 to 2.08 Å, shorten by between 0.01 and 0.10 Å.", "Formation energy, not settled: 2.42 eV with the Fermi level in mid-gap (4.55 eV at the valence-band top and −4.17 eV at the conduction-band bottom), under the conditions of growth that favour the defect most, with a chemical potential, counted from the element at 0 K, of −8.87 eV for Y, in equilibrium with O₂ gas at 1000 K and 1 bar, solid Sr₃(BO₃)₂ from the Materials Project, solid Sr₃Rh₁₆O₃₂ from the Materials Project and solid SrB₂O₄ (structure by analogy). Under the conditions that favour it least, it costs 1.65 eV more. Where the energy is below zero, the defect would form until it had moved the Fermi level.", "At a charge of −2 the defect can capture an electron from the conduction-band bottom, which frees 2.46 eV. Its luminescence isn't settled, since its levels aren't, so these numbers are only for information. The atoms then move, by 2.1 amu^½ Å in mass-weighted distance, and give 0.86 eV to phonons, so the emission peaks at 1.59 eV. Of that relaxation, 0.30 eV is the correction for the cell's size, mostly for the ions' polarisation beyond it. The motion and its forces are only those within the cell. By the forces that set off that motion, the phonons' mean energy is 94 meV, and so the Huang–Rhys factor is 9.2. That makes the band 0.67 eV wide at half its height in the cold, and 0.69 eV at 300 K. The two states' parabolas cross 0.73 eV up, which is the classical barrier to capture without light. Any error in HSE06's gap passes into these energies.", "At a charge of +1, 0 and −1 at least one starting structure didn't settle, or rearranged the whole cell, and is left out. At a charge of −1 or above, the vacancy's holes can bond the anions around it in many ways. So further starting structures brought those anions together, or moved one towards the empty site. The most promising new structures, if any, were also relaxed in r²SCAN, and count where it finds them clearly lower. A still lower one isn't ruled out.", "These further numbers aren't settled. By r²SCAN's own states, at +1, −1 and −3, without the trapped one, (+1/−3) lies 1.11 eV above the valence-band top. With a calculated band mass of 9.7 free-electron masses, a hydrogen-like model would bind the hole at a charge of 0 by roughly 1.3 eV, though it doesn't hold for so tight an orbit."], "on_the_method": {"known_error": "This sort of defect wasn't checked systematically, but donors' levels deeper than 0.1 eV were 0.4 eV from measured ones on average, and anion vacancies' 0.6 eV; formation energies were 0.5 eV off for Schottky and Frenkel pairs, nearly all in halides, and a like calculation of neutral oxygen vacancies was 0.8 eV off."}}, "run_times": {"this_property": ["Our DFT code, r²SCAN single point (32 atoms, 3×3×3 k-mesh): 12 s on 4 vCPUs (AMD EPYC).", "Our DFT code, HSE06 single point with band energies (32 atoms, 3×3×3 k-mesh, bands at 2 k-points): 1.7 min on 16 vCPUs (AMD EPYC).", "Our DFT code, r²SCAN single point with band energies (32 atoms, 4×4×4 k-mesh, bands at 4 k-points): 8 s on 16 vCPUs (AMD EPYC).", "Our DFT code, r²SCAN DFPT Γ-point phonons, permittivity and Born charges with their ground state (32 atoms, 54 k-points, further k-points of its own for the field's response): 95 s on 16 vCPUs (AMD EPYC).", "pydefect, finite-size charge corrections, 22 runs: 2 to 4 s each on 4 vCPUs, summing to 54 s.", "Its runs, timed or not, include those on the perfect crystal, and any on an element, but not those behind its hull of competing phases."]}}